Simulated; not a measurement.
{"series": "Guests put into the same voids of amorphous Cu₅₀Zr₅₀, in which only the guest changes", "guest": "Zn", "host": "amorphous Cu₅₀Zr₅₀", "what": "One extra Zn atom, put in turn into each cell's roomiest void and the roomiest that lies 4.5 Å or more from that, and the lowest way that was found out of the place in which it comes to rest. That can be the site of a host atom, which it has pushed away. These are single hops, often uphill or with neighbours moving too, and not a path across the film.", "method": "Plane-wave PAW DFT in our DFT code, in neutral cells at the host's own lattice, with a Gaussian smearing of 0.1 eV and no vibrational terms. r²SCAN relaxed the atoms to about 0.025 eV/Å, and ran climbing-image elastic bands to 0.06, at the one k-point (¼, ¼, ¼) and without the program's default test that a top has only one unstable direction. Its energies are single points with a search for lower electronic states, on a shifted 2×2×2 mesh, with a smooth cutoff centred on 510 eV, and are extrapolated to no smearing. PBEsol and RPBE have the same structures, scaled to the host's volume in that functional, with no relaxation or search of their own, so a very low barrier can come out negative. They start from r²SCAN's state, or for a foreign guest from V to Ni afresh, with a moment on it.", "search": "The learned potential PET-MAD-S 1.6 let the guest fall, up to six times, to any lower state that it found within 2 Å or behind a barrier under 0.3 eV. It then pulled it in up to 16 directions until it rested in a well 2 Å or more away, and relaxed up to six of those paths. r²SCAN ran up to four of the lowest. From r²SCAN's start, another learned potential then made bands to up to 32 points around the guest, and r²SCAN ran up to three of the lowest. Where r²SCAN met a lower start, both searches proposed again from there, for up to six rounds in all. r²SCAN's lowest band from the last start that moves the guest 1.8 Å or more is given, with any that ends in a well preferred.", "definitions": "The solution energy is the cell's with the guest, less the host's and that of an atom of the guest's element. Where the host relaxed to a lower state once the guest was taken out, that state is the reference (host_settled_by_eV). The barrier is the path's top over its start, and the top over the element is the sum of those two. Any settling of the glass along the path counts in its top and end. An element's reference is its crystal, relaxed in each functional: hexagonal close-packed Zn. A rate is (kT/h) exp(−barrier/kT), with that prefactor assumed, for a guest that is already at the start. It ignores the hop back, and so is no rate of diffusion. Neighbours lie within 0.45 Å of the sum of the two covalent radii. Charges and volumes are Bader's, and are null where the program warned of unstable basins at or beside the guest, and for Be, whose charges proved erratic. Moments are Hirshfeld's, and in a host that is otherwise no magnet a small one on the cell alone may be an artefact. atoms_near lists those within 3.6 Å of the guest, by their x, y and z from it in Å. band is at the one k-point, and gives each image's distance of the guest from its start in Å, and its energy in eV. Of the other bands, an unfinished one was usually stopped as too high, so its top is no saddle, and one to no well ends under 0.05 eV below its top. band's_warnings are the program's own codes. estimated_change_at_a_relaxed_volume_eV comes from the pressures and the bulk modulus, and isn't included in any value.", "lab_check": "This missed its check. In 16 scored cases in glasses of metals alone, the main method's mean barrier was on average 48% from the measured activation energy of diffusion (Hahn et al., 1987; Dörner and Mehrer, 1991; Sharma et al., 1994; Faupel et al., 2003; Rigoni et al., 2024), and too low in all, where our mark was 20%. So these single hops' barriers and rates shouldn't be taken for those of long-range diffusion. Changes between guests in one glass were off by a mean of 0.18 eV, or 65% of their measured size, and 8 of the 8 over 0.3 eV had the right sign. Ag's mean barrier in CuZr was 32% over a doubtful measurement that we had set aside beforehand. No solution energy was checked.", "known_errors": "Sites differ, so in nitrides and carbides a case's mean solution energy has a standard error of about 0.24 eV (34% of its typical size), and its mean barrier one of 0.23 eV (18%). In other hosts those are 0.16 eV (26%) and 0.18 eV (16%). A missed path leaves a barrier too high, and a missed site leaves a solution energy too high and usually its barrier too low. A settling of the glass that no run exposed counts as binding, and leaves a solution energy too low. The later rounds of the search lowered the first round's top by over 0.1 eV in 161 of 791 voids. In 5% of hops the motion across the top is chiefly the host's, so the barrier of the guest's own step may differ. In 15 cases, a search twice as hard from another seed moved 90 solution energies by a mean of 0.24 eV (31% of their mean size): 22 down and 14 up by over 0.1 eV, and at worst by 2.0. It moved 88 barriers by a mean of 0.29 eV (22% of their mean size): 22 down and 24 up by over 0.1 eV, and at worst by 2.5. It moved those 15 cases' mean barriers by a mean of 0.16 eV (12% of their mean size). Going from the one k-point to the mesh moved 1309 barriers of voids and vacancies by a mean of 0.05 eV (5% of their mean size), and a 3×3×3 mesh then moved 16 voids' barriers by a mean of 0.02 eV (1% of their mean size). VASP's r²SCAN, on the same structures, differed from 23 barriers by a mean of 0.005 eV (0.5% of their mean size). The test of a top's order left 13 voids' barriers unchanged, 12 of them in metallic glasses. Three more, in trial cells of nitrides, gave no comparison, as the repeat found a lower start. No larger cell was tried.", "the_host": {"cells": "3 periodic cells with no surface, chosen from four or five for a low energy and no strong Bragg peak, though so small a cell can be partly ordered or demixed. Learned potentials quenched them from the melt (NEP89, under 1 GPa, at about 1 and 6 K/ps). The learned PET-MAD-S 1.6 annealed each briefly and kept whichever of 530 or more local disturbances, swaps of unlike atoms among them, lowered it, and r²SCAN relaxed it to about zero stress. Such a glass can still settle further, and a deposited film can be more porous, less pure or crystalline.", "atoms_in_a_cell": {"Cu": 50, "Zr": 50}, "in_r²SCAN_without_spin": {"density_g_cm3": 7.39, "one_cell's_rough_bulk_modulus_GPa": 120, "states_at_the_Fermi_level_per_eV_and_atom": 0.82}}, "over_the_voids": {"solution_energy_eV": {"count": 6, "mean": {"r²SCAN": -0.08, "PBEsol": 0.01, "RPBE": 0.03}, "r²SCAN's_range": [-0.4, 0.16], "r²SCAN's_standard_error": 0.08, "methods'_agreement_beyond_0.05_eV": {"on_each_member's_sign": {"agree": 3, "disagree": 0, "too_close_to_tell": 3}, "on_each_pair's_order": {"agree": 12, "disagree": 1, "too_close_to_tell": 2}}}, "barrier_eV": {"count": 6, "mean": {"r²SCAN": 0.73, "PBEsol": 0.69, "RPBE": 0.63}, "r²SCAN's_range": [0.42, 1.13], "r²SCAN's_standard_error": 0.11, "methods'_agreement_beyond_0.05_eV": {"on_each_member's_sign": {"agree": 6, "disagree": 0}, "on_each_pair's_order": {"agree": 11, "disagree": 0, "too_close_to_tell": 4}}}, "top_over_the_element_eV": {"count": 6, "mean": {"r²SCAN": 0.65, "PBEsol": 0.69, "RPBE": 0.65}, "r²SCAN's_range": [0.47, 0.76], "r²SCAN's_standard_error": 0.04, "methods'_agreement_beyond_0.05_eV": {"on_each_member's_sign": {"agree": 6, "disagree": 0}, "on_each_pair's_order": {"agree": 5, "disagree": 2, "too_close_to_tell": 8}}}}, "voids": [{"cell": 1, "solution_energy_eV": {"r²SCAN": 0.05, "PBEsol": 0.14, "RPBE": 0.13}, "barrier_eV": {"r²SCAN": 0.71, "PBEsol": 0.53, "RPBE": 0.56}, "top_over_the_element_eV": {"r²SCAN": 0.76, "PBEsol": 0.67, "RPBE": 0.69}, "end_over_start_eV": {"r²SCAN": -0.73, "PBEsol": -0.7, "RPBE": -0.72}, "log10_of_the_hop's_rate_per_s": {"100 °C": {"r²SCAN": 3.4, "PBEsol": 5.8, "RPBE": 5.3, "spread": 2.4}, "400 °C": {"r²SCAN": 7.9, "PBEsol": 9.2, "RPBE": 9.0, "spread": 1.3}}, "in_r²SCAN": {"start's_distance_from_the_void_Å": 0.2, "at_the_start": {"neighbours": {"Zr": {"count": 8, "shortest_Å": 2.59, "mean_Å": 2.81}}, "charge_e": -1.64, "volume_Å³": 22.0, "moment_μB": 0.0, "atoms_near": "Zr 0.12 0.31 2.57; Zr -1.23 1.96 -1.16; Zr 0.24 -1.96 -1.80; Zr 2.52 -0.71 0.58; Zr -2.63 -0.85 -0.06; Zr 1.71 0.83 -2.31; Zr 1.71 2.35 0.86; Zr -0.46 -2.67 1.57; Cu -1.24 -0.04 -2.95"}, "host_atoms_displaced_over_1_Å_at_the_start": {}, "rise_in_the_cell's_pressure_on_insertion_GPa": 1.21, "estimated_change_at_a_relaxed_volume_eV": {"solution_energy": -0.07, "barrier": 0.01}, "at_the_top": {"neighbours": {"Cu": {"count": 2, "shortest_Å": 2.48, "mean_Å": 2.59}, "Zr": {"count": 6, "shortest_Å": 2.57, "mean_Å": 2.89}}, "charge_e": -1.0, "volume_Å³": 20.8, "moment_μB": 0.0, "atoms_near": "Cu 0.75 0.80 -2.23; Zr -1.57 -0.53 1.96; Zr 2.21 -1.19 -0.97; Cu -1.66 0.97 -1.90; Zr 0.98 2.53 -0.11; Zr -1.16 -1.69 -2.04; Zr 0.03 -3.19 0.13; Zr 1.25 -1.96 2.33; Zr 1.79 1.03 2.84; Zr -2.83 2.12 0.45"}, "moving_most_across_the_top": "the guest", "at_the_end": {"neighbours": {"Cu": {"count": 3, "shortest_Å": 2.41, "mean_Å": 2.58}, "Zr": {"count": 6, "shortest_Å": 2.68, "mean_Å": 2.83}}, "charge_e": -0.98, "volume_Å³": 18.9, "moment_μB": 0.0}, "jump_Å": 3.0, "neighbours_left_behind": 5, "other_atoms_that_moved_over_1_Å": ["Zr 1.7", "Zr 1.2", "Cu 1.2"], "band": [[0.0, 0.0], [0.4, 0.23], [0.9, 0.41], [1.6, 0.53], [2.2, 0.68], [2.8, 0.63], [3.1, 0.39], [3.2, 0.1], [3.1, -0.15], [3.0, -0.42], [3.0, -0.71]], "other_bands'_tops_eV": ["0.68", "0.73", "0.73 (to no well)", "0.86 (unfinished)", "1.06 (unfinished)"], "moved_with_spin": false, "rise_in_the_cell's_pressure_from_start_to_top_GPa": -0.06}}, {"cell": 1, "took_the_site_of_a_host_atom": "Zr", "doubts": ["Some of these results are doubtful; see the notes after them."], "solution_energy_eV": {"r²SCAN": -0.2, "PBEsol": 0.03, "RPBE": -0.01}, "barrier_eV": {"r²SCAN": 0.85, "PBEsol": 0.55, "RPBE": 0.57}, "top_over_the_element_eV": {"r²SCAN": 0.65, "PBEsol": 0.59, "RPBE": 0.57}, "end_over_start_eV": {"r²SCAN": 0.58, "PBEsol": 0.43, "RPBE": 0.49}, "log10_of_the_hop's_rate_per_s": {"100 °C": {"r²SCAN": 1.4, "PBEsol": 5.4, "RPBE": 5.1, "spread": 4.0}, "400 °C": {"r²SCAN": 6.8, "PBEsol": 9.0, "RPBE": 8.8, "spread": 2.2}}, "in_r²SCAN": {"start's_distance_from_the_void_Å": 2.2, "at_the_start": {"neighbours": {"Cu": {"count": 4, "shortest_Å": 2.48, "mean_Å": 2.6}, "Zr": {"count": 6, "shortest_Å": 2.81, "mean_Å": 2.95}}, "charge_e": -0.59, "volume_Å³": 17.8, "moment_μB": 0.0, "atoms_near": "Cu -1.04 2.05 -0.94; Cu -0.57 -1.91 -1.52; Cu -2.00 1.18 1.33; Cu -2.07 -1.54 0.97; Zr -0.17 -0.21 2.80; Zr 0.42 -2.77 0.81; Zr 0.12 0.39 -2.90; Zr 2.96 0.08 -0.14; Zr 0.65 2.86 0.77; Zr -2.72 -0.17 -1.39; Cu 1.80 2.08 -1.65; Cu 2.56 -1.58 1.77"}, "host_atoms_displaced_over_1_Å_at_the_start": {"Cu": 1, "Zr": 1}, "rise_in_the_cell's_pressure_on_insertion_GPa": 1.22, "estimated_change_at_a_relaxed_volume_eV": {"solution_energy": -0.07, "barrier": 0.02}, "at_the_top": {"neighbours": {"Cu": {"count": 4, "shortest_Å": 2.46, "mean_Å": 2.55}, "Zr": {"count": 6, "shortest_Å": 2.73, "mean_Å": 2.87}}, "charge_e": -0.72, "volume_Å³": 17.0, "moment_μB": 0.0, "cell's_moment_μB": 0.6, "atoms_near": "Cu -0.31 -1.87 -1.56; Cu -0.60 2.25 -0.82; Cu -1.84 1.13 1.49; Cu -1.94 -1.53 0.99; Zr 0.69 -2.50 0.85; Zr 0.88 2.31 1.30; Zr 0.14 -0.27 2.85; Zr 0.38 0.55 -2.81; Zr -2.52 -0.14 -1.42; Zr 3.02 0.16 -0.06; Cu 2.07 2.28 -1.56"}, "moving_most_across_the_top": "Cu, 4.6 Å from the guest", "at_the_end": {"neighbours": {"Cu": {"count": 5, "shortest_Å": 2.38, "mean_Å": 2.57}, "Zr": {"count": 5, "shortest_Å": 2.59, "mean_Å": 2.73}}, "charge_e": null, "moment_μB": 0.0}, "jump_Å": 2.03, "neighbours_left_behind": 5, "other_atoms_that_moved_over_1_Å": ["Cu 2.9", "Zr 2.3"], "band": [[0.0, 0.0], [0.1, 0.36], [0.3], [0.1, 0.58], [1.2, 0.53], [1.7, 0.59], [2.0, 0.41]], "other_bands'_tops_eV": ["0.61", "1.13", "1.52 (unfinished)", "1.76 (unfinished)", "1.99 (unfinished)"], "moved_with_spin": false, "rise_in_the_cell's_pressure_from_start_to_top_GPa": -0.19}, "notes_on_the_results": {"doubts": ["The motion across the top is chiefly that of other atoms, so the barrier of the hopping atom's own step may differ."]}}, {"cell": 2, "solution_energy_eV": {"r²SCAN": -0.4, "PBEsol": -0.38, "RPBE": -0.33}, "barrier_eV": {"r²SCAN": 1.13, "PBEsol": 1.18, "RPBE": 1.09}, "top_over_the_element_eV": {"r²SCAN": 0.73, "PBEsol": 0.8, "RPBE": 0.77}, "end_over_start_eV": {"r²SCAN": 0.99, "PBEsol": 0.95, "RPBE": 0.9}, "log10_of_the_hop's_rate_per_s": {"100 °C": {"r²SCAN": -2.4, "PBEsol": -3.0, "RPBE": -1.9, "spread": 1.1}, "400 °C": {"r²SCAN": 4.7, "PBEsol": 4.3, "RPBE": 5.0, "spread": 0.7}}, "in_r²SCAN": {"start's_distance_from_the_void_Å": 0.3, "at_the_start": {"neighbours": {"Cu": {"count": 2, "shortest_Å": 2.44, "mean_Å": 2.45}, "Zr": {"count": 6, "shortest_Å": 2.66, "mean_Å": 2.77}}, "charge_e": null, "moment_μB": 0.0, "cell's_moment_μB": 1.7, "atoms_near": "Cu 0.20 -1.59 1.84; Cu -0.46 -1.08 -2.15; Zr -0.55 0.97 2.42; Zr 2.28 -1.29 -0.64; Zr 1.02 1.27 -2.23; Zr -2.15 -1.78 -0.10; Zr -2.12 1.61 -0.87; Zr 2.22 1.74 0.79; Cu -0.03 3.01 0.14; Cu 0.18 -3.14 -0.39; Cu -2.25 -1.19 2.49"}, "host_atoms_displaced_over_1_Å_at_the_start": {}, "rise_in_the_cell's_pressure_on_insertion_GPa": 0.83, "estimated_change_at_a_relaxed_volume_eV": {"solution_energy": -0.03, "barrier": -0.03}, "at_the_top": {"neighbours": {"Cu": {"count": 2, "shortest_Å": 2.47, "mean_Å": 2.55}, "Zr": {"count": 7, "shortest_Å": 2.62, "mean_Å": 2.92}}, "charge_e": null, "moment_μB": 0.0, "cell's_moment_μB": 1.1, "atoms_near": "Cu -0.47 -1.89 -1.51; Zr -2.39 1.06 0.07; Cu -0.18 2.32 1.21; Zr 1.87 -1.93 0.31; Zr 1.91 1.58 -1.15; Zr -0.73 0.20 2.88; Zr 2.18 1.05 1.79; Zr -1.65 0.30 -2.64; Zr -2.32 -2.15 0.68; Cu -0.18 -2.30 2.54"}, "moving_most_across_the_top": "Zr, 2.7 Å from the guest", "at_the_end": {"neighbours": {"Cu": {"count": 2, "shortest_Å": 2.57, "mean_Å": 2.66}, "Zr": {"count": 9, "shortest_Å": 2.86, "mean_Å": 3.05}}, "charge_e": -0.91, "volume_Å³": 20.2, "moment_μB": 0.0, "cell's_moment_μB": 1.5}, "jump_Å": 2.8, "neighbours_left_behind": 3, "other_atoms_that_moved_over_1_Å": ["Zr 2.8", "Zr 1.6", "Cu 1.4"], "band": [[0.0, 0.0], [0.1, 0.26], [0.3, 0.54], [1.2, 1.13], [1.7, 1.08], [2.5, 0.95], [2.8, 0.83]], "other_bands'_tops_eV": ["1.18", "1.30", "1.48", "1.52", "1.92"], "moved_with_spin": false, "rise_in_the_cell's_pressure_from_start_to_top_GPa": 0.35}}, {"cell": 2, "solution_energy_eV": {"r²SCAN": 0.16, "PBEsol": 0.23, "RPBE": 0.21}, "barrier_eV": {"r²SCAN": 0.48, "PBEsol": 0.47, "RPBE": 0.46}, "top_over_the_element_eV": {"r²SCAN": 0.64, "PBEsol": 0.69, "RPBE": 0.66}, "end_over_start_eV": {"r²SCAN": 0.11, "PBEsol": 0.13, "RPBE": 0.13}, "log10_of_the_hop's_rate_per_s": {"100 °C": {"r²SCAN": 6.4, "PBEsol": 6.6, "RPBE": 6.7, "spread": 0.3}, "400 °C": {"r²SCAN": 9.6, "PBEsol": 9.7, "RPBE": 9.7, "spread": 0.1}}, "in_r²SCAN": {"start's_distance_from_the_void_Å": 0.6, "at_the_start": {"neighbours": {"Cu": {"count": 5, "shortest_Å": 2.32, "mean_Å": 2.55}, "Zr": {"count": 5, "shortest_Å": 2.73, "mean_Å": 2.87}}, "charge_e": -0.47, "volume_Å³": 15.5, "moment_μB": 0.0, "cell's_moment_μB": 2.5, "atoms_near": "Cu -1.55 0.96 -1.43; Cu 1.59 -0.84 1.58; Cu 0.77 0.18 -2.37; Zr -1.32 -0.53 2.33; Cu -0.73 -2.56 0.70; Cu -0.87 2.67 0.11; Zr 1.71 -2.05 -0.99; Zr 2.23 1.77 -0.46; Zr 0.69 1.99 2.02; Zr -1.39 -1.79 -1.88; Cu -2.90 1.26 0.60; Cu -3.01 -1.36 0.23"}, "host_atoms_displaced_over_1_Å_at_the_start": {"Zr": 1}, "rise_in_the_cell's_pressure_on_insertion_GPa": 1.01, "estimated_change_at_a_relaxed_volume_eV": {"solution_energy": -0.05, "barrier": -0.02}, "at_the_top": {"neighbours": {"Cu": {"count": 4, "shortest_Å": 2.35, "mean_Å": 2.56}, "Zr": {"count": 6, "shortest_Å": 2.68, "mean_Å": 2.9}}, "charge_e": null, "moment_μB": 0.0, "cell's_moment_μB": 1.6, "atoms_near": "Cu -0.89 -0.73 2.05; Cu -0.82 2.31 -0.83; Cu -2.58 0.47 0.37; Cu 1.83 0.87 1.72; Zr 2.36 -0.52 -1.14; Zr -1.14 -0.03 -2.43; Zr -0.75 1.89 1.85; Zr 1.48 -2.04 1.58; Zr 0.31 -2.72 -1.31; Cu 1.11 1.78 -2.24; Zr -2.32 -2.28 0.06"}, "moving_most_across_the_top": "Cu, 2.4 Å from the guest", "at_the_end": {"neighbours": {"Cu": {"count": 2, "shortest_Å": 2.45, "mean_Å": 2.49}, "Zr": {"count": 8, "shortest_Å": 2.72, "mean_Å": 2.88}}, "charge_e": null, "moment_μB": 0.0, "cell's_moment_μB": 1.8}, "jump_Å": 2.95, "neighbours_left_behind": 6, "other_atoms_that_moved_over_1_Å": ["Cu 2.3", "Zr 1.1", "Zr 1.0"], "band": [[0.0, 0.0], [0.2, 0.06], [0.5, 0.18], [0.8, 0.28], [1.3, 0.29], [1.6, 0.38], [1.8, 0.49], [2.1, 0.49], [2.3, 0.47], [2.7, 0.29], [3.0, 0.14]], "other_bands'_tops_eV": ["0.49", "0.78 (unfinished)", "0.79 (unfinished)", "0.83 (unfinished)", "0.83 (unfinished)"], "proposed_paths_that_gave_no_band": 1, "moved_with_spin": false, "rise_in_the_cell's_pressure_from_start_to_top_GPa": 0.19}}, {"cell": 3, "solution_energy_eV": {"r²SCAN": 0.05, "PBEsol": 0.15, "RPBE": 0.17}, "barrier_eV": {"r²SCAN": 0.42, "PBEsol": 0.5, "RPBE": 0.41}, "top_over_the_element_eV": {"r²SCAN": 0.47, "PBEsol": 0.65, "RPBE": 0.58}, "end_over_start_eV": {"r²SCAN": 0.09, "PBEsol": 0.24, "RPBE": 0.12}, "log10_of_the_hop's_rate_per_s": {"100 °C": {"r²SCAN": 7.3, "PBEsol": 6.1, "RPBE": 7.3, "spread": 1.2}, "400 °C": {"r²SCAN": 10.0, "PBEsol": 9.4, "RPBE": 10.1, "spread": 0.7}}, "in_r²SCAN": {"start's_distance_from_the_void_Å": 1.1, "at_the_start": {"neighbours": {"Cu": {"count": 3, "shortest_Å": 2.34, "mean_Å": 2.6}, "Zr": {"count": 6, "shortest_Å": 2.66, "mean_Å": 2.84}}, "charge_e": null, "moment_μB": 0.0, "cell's_moment_μB": 0.9, "atoms_near": "Cu -1.09 -0.48 2.01; Cu -0.81 1.67 -1.80; Zr 1.90 1.68 -0.80; Zr -1.00 -2.42 -1.03; Zr -2.59 1.08 0.25; Zr 2.14 -1.85 -0.12; Cu 1.38 -0.97 2.33; Zr 0.80 -0.60 -2.73; Zr 1.19 1.73 2.15; Cu -0.45 2.97 0.31; Cu -0.29 -2.68 1.41; Cu -2.06 -0.36 -2.21; Cu -2.95 -1.63 1.19; Cu -1.49 1.98 2.59"}, "host_atoms_displaced_over_1_Å_at_the_start": {"Cu": 1}, "rise_in_the_cell's_pressure_on_insertion_GPa": 1.17, "estimated_change_at_a_relaxed_volume_eV": {"solution_energy": -0.06, "barrier": -0.02}, "at_the_top": {"neighbours": {"Cu": {"count": 5, "shortest_Å": 2.32, "mean_Å": 2.54}, "Zr": {"count": 5, "shortest_Å": 2.71, "mean_Å": 2.84}}, "charge_e": null, "moment_μB": 0.0, "cell's_moment_μB": 2.2, "atoms_near": "Cu 0.01 0.48 2.27; Cu -1.35 0.00 -2.04; Cu 0.26 -2.02 1.52; Cu -0.38 2.21 -1.35; Zr -0.15 -2.36 -1.31; Zr 1.48 -0.05 -2.33; Cu -2.00 -0.79 1.75; Zr -1.94 1.85 0.84; Zr 2.14 1.95 -0.15; Zr 2.72 -1.26 0.37; Zr -3.35 -0.85 -0.45; Cu 2.20 -0.28 2.79"}, "moving_most_across_the_top": "Cu, 4.5 Å from the guest", "at_the_end": {"neighbours": {"Cu": {"count": 4, "shortest_Å": 2.47, "mean_Å": 2.51}, "Zr": {"count": 7, "shortest_Å": 2.8, "mean_Å": 3.0}}, "charge_e": -0.65, "volume_Å³": 16.9, "moment_μB": 0.0, "cell's_moment_μB": 0.8}, "jump_Å": 2.13, "neighbours_left_behind": 4, "other_atoms_that_moved_over_1_Å": ["Cu 2.8", "Cu 2.2", "Zr 2.1", "Cu 1.6", "Zr 1.2"], "band": [[0.0, 0.0], [0.5, 0.23], [1.0, 0.45], [1.3, 0.35], [1.4, 0.26], [1.7, 0.29], [2.0, 0.39], [2.1, 0.44], [2.1, 0.42], [2.1, 0.31], [2.1, 0.09]], "other_bands'_tops_eV": ["0.86", "1.09", "0.68 (unfinished)", "1.32 (unfinished)", "1.43 (unfinished)"], "moved_with_spin": false, "rise_in_the_cell's_pressure_from_start_to_top_GPa": 0.19}}, {"cell": 3, "solution_energy_eV": {"r²SCAN": -0.14, "PBEsol": -0.13, "RPBE": -0.02}, "barrier_eV": {"r²SCAN": 0.81, "PBEsol": 0.89, "RPBE": 0.67}, "top_over_the_element_eV": {"r²SCAN": 0.67, "PBEsol": 0.76, "RPBE": 0.65}, "end_over_start_eV": {"r²SCAN": 0.47, "PBEsol": 0.56, "RPBE": 0.42}, "log10_of_the_hop's_rate_per_s": {"100 °C": {"r²SCAN": 2.0, "PBEsol": 0.9, "RPBE": 3.8, "spread": 2.9}, "400 °C": {"r²SCAN": 7.1, "PBEsol": 6.5, "RPBE": 8.1, "spread": 1.6}}, "in_r²SCAN": {"start's_distance_from_the_void_Å": 0.6, "at_the_start": {"neighbours": {"Cu": {"count": 3, "shortest_Å": 2.62, "mean_Å": 2.71}, "Zr": {"count": 7, "shortest_Å": 2.56, "mean_Å": 2.86}}, "charge_e": -1.12, "volume_Å³": 19.0, "moment_μB": 0.0, "cell's_moment_μB": 1.6, "atoms_near": "Zr 0.76 0.74 -2.33; Cu -0.65 2.43 -0.74; Cu 0.70 -1.85 -1.74; Zr 1.02 1.05 2.24; Zr 1.20 -2.22 0.94; Zr -2.38 0.99 0.88; Zr -1.82 -2.10 -0.36; Cu -2.04 0.72 -1.89; Zr 3.23 -0.09 -0.39; Zr -1.21 -1.47 2.70; Zr 1.93 2.95 -0.19"}, "host_atoms_displaced_over_1_Å_at_the_start": {}, "rise_in_the_cell's_pressure_on_insertion_GPa": 0.9, "estimated_change_at_a_relaxed_volume_eV": {"solution_energy": -0.04, "barrier": -0.03}, "at_the_top": {"neighbours": {"Cu": {"count": 1, "shortest_Å": 2.5, "mean_Å": 2.5}, "Zr": {"count": 7, "shortest_Å": 2.67, "mean_Å": 2.86}}, "charge_e": -1.05, "volume_Å³": 19.9, "moment_μB": 0.0, "cell's_moment_μB": 2.0, "atoms_near": "Cu -0.66 -1.98 1.38; Zr -0.16 2.52 0.88; Zr 0.77 -1.67 -1.99; Zr -2.24 0.60 -1.69; Zr 2.66 -0.75 0.79; Zr -2.34 0.05 1.71; Zr 0.51 0.20 2.89; Zr 2.13 1.56 -1.53; Cu -0.41 2.47 -1.94; Cu -2.74 -1.67 -0.62; Cu 1.18 -3.30 0.36"}, "moving_most_across_the_top": "the guest", "at_the_end": {"neighbours": {"Cu": {"count": 3, "shortest_Å": 2.43, "mean_Å": 2.59}, "Zr": {"count": 7, "shortest_Å": 2.72, "mean_Å": 2.92}}, "charge_e": -0.86, "volume_Å³": 18.9, "moment_μB": 0.0, "cell's_moment_μB": 2.9}, "jump_Å": 3.26, "neighbours_left_behind": 6, "other_atoms_that_moved_over_1_Å": ["Zr 1.9", "Cu 1.3", "Cu 1.1"], "band": [[0.0, 0.0], [0.3, 0.11], [0.7, 0.31], [0.9, 0.46], [1.2, 0.67], [1.4], [1.6, 0.6], [1.9, 0.74], [2.3, 0.83], [2.8, 0.68], [3.3, 0.5]], "other_bands'_tops_eV": ["0.88", "0.88", "0.88", "1.16 (unfinished)", "1.21 (unfinished)"], "moved_with_spin": false, "rise_in_the_cell's_pressure_from_start_to_top_GPa": 0.36}}], "run_times": ["a search for paths on the learned potential PET-MAD-S 1.6 (101 atoms): 1,406 s on 16 vCPUs (Intel Xeon).", "r²SCAN relaxations and elastic bands in our DFT code, for a guest in a void, 12 runs (101 atoms): 63 to 125 s each on one H100.", "searches for saddles and their ends with a learned potential, and not DFT, 6 runs (101 atoms): 78 to 163 s each on one shared H100.", "searches for lower electronic states, and single points in r²SCAN, PBEsol and RPBE, in our DFT code, 7 runs (100 to 101 atoms): 48 to 337 s each on one H100.", "r²SCAN relaxation of an element's crystal in our DFT code (2 atoms): 9 s on 8 vCPUs (AMD EPYC).", "PBEsol relaxation of an element's crystal in our DFT code (2 atoms): 6 s on 8 vCPUs (AMD EPYC).", "RPBE relaxation of an element's crystal in our DFT code (2 atoms): 7 s on 8 vCPUs (AMD EPYC).", "searches for lower electronic states, and single points in r²SCAN, PBEsol and RPBE, in our DFT code, 2 runs (100 atoms): 63 to 140 s each on one H200."]}